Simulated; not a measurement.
{"formula": "PdAu8In2", "space_group": "C2/m", "property": "band gap", "method": {"name": "HSE06, without phonons or spin–orbit coupling", "program": "dft", "known_error": "In our tests HSE06 closed several narrow gaps, of up to 0.3 eV, and an optical one of 0.75 eV. A zero can also be false where the real crystal has a lower symmetry."}, "values": {"band_gap_eV": 0.0, "band_gap_with_spin_orbit_eV": null}, "structure": {"cell": {"a": 15.021, "b": 4.171, "c": 6.64, "beta": 107.86}, "sites": [["Pd", "2a", 0, 0, 0], ["Au", "4i", 0.0911, 0, 0.4491], ["Au", "4i", 0.173, 0, 0.91], ["Au", "4i", 0.3601, 0, 0.8074], ["Au", "4i", 0.4603, 0, 0.2645], ["In", "4i", 0.2799, 0, 0.3426]], "relaxed_in": "r²SCAN", "starting_structure": "a calculated one from the Alexandria database"}, "ground_state": {"method": "r²SCAN", "program": "dft", "energy_above_hull_meV_per_atom": 53, "band_gap_eV": 0.0, "band_gap_with_spin_orbit_eV": 0.0, "magnetic_order": "none"}, "notes_on_the_results": {"notes": ["HSE06 with spin–orbit coupling wasn't run, since so plain a metal would have no gap with it either."]}, "run_times": {"this_property": ["HSE06 single point with band energies (11 atoms, 80 k-points, bands at 13 k-points): 40 s on 16 vCPUs (Intel Xeon)."]}}